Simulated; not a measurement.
{"formula": "Sc2Mg2PtAuZn2", "space_group": "P-4m2", "property": "surface energy and work function", "of": {"face": "(1 1 2)", "termination": "Sc2Mg2PtAuZn2, with Sc2Mg2PtAuZn2 at 2.31 Å beneath it as cut"}, "method": {"name": "r²SCAN on a slab", "program": "dft", "known_error": "In our r²SCAN tests, work functions were 0.2 eV too low on average and up to 0.7 (37 faces of 16 crystals), and five elements' mean surface energies within 21% of measurement; compounds' are untested."}, "notes": ["The surface stress is rough: in our test on one face of a metal, it went from 0.8 to 1.9 N/m with the mesh and the thickness.", "The slab is bare and stoichiometric. A learned potential (PET-OMat) chose its cut and starting positions, from which r²SCAN relaxed it. A reconstruction may have been missed, and no other thickness was tried.", "The values leave out spin–orbit coupling."], "structure": {"cell": {"a": 4.609, "c": 6.556}, "sites": [["Sc", "2g", 0, 0.5, 0.2425], ["Mg", "2g", 0, 0.5, 0.7535], ["Pt", "1a", 0, 0, 0], ["Au", "1c", 0.5, 0.5, 0.5], ["Zn", "1b", 0.5, 0.5, 0], ["Zn", "1d", 0, 0, 0.5]], "relaxed_in": "r²SCAN", "starting_structure": "a calculated one from the Open Quantum Materials Database", "slab": {"atoms": 40, "thickness_A": 11.6, "surface_cell": {"a": 6.52, "b": 9.24, "gamma": 90.0}}}, "values": {"surface_energy_J_per_m2": 1.18, "work_function_eV": 3.86, "tensile_surface_stress_averaged_over_directions_N_per_m": 1.6, "outer_atoms_move_out_from_slab_middle_A": {"Sc": {"least": -0.02, "greatest": 0.13}, "Mg": 0.07, "Pt": -0.23, "Zn": {"least": -0.09, "greatest": 0.52}, "Au": -0.18}}, "ground_state": {"method": "r²SCAN", "program": "dft", "energy_above_hull_meV_per_atom": 28, "magnetic_order": "none"}, "notes_on_the_results": {"notes": ["The cut breaks 13.3 Sc–Mg (3.21 to 3.35 Å), 6.6 Au–Zn (3.26 to 3.28 Å), 6.6 Mg–Zn (2.81 to 2.84 Å), 6.6 Pt–Zn (3.26 to 3.28 Å), 6.6 Sc–Zn (2.80 to 2.86 Å), 3.3 Mg–Au (2.84 Å), 3.3 Mg–Pt (2.81 Å), 3.3 Sc–Au (2.86 Å) and 3.3 Sc–Pt (2.80 Å) bonds per nm², for the two new faces together."]}, "run_times": {"this_property": ["The learned potential PET-OMat, first guess at the structure, which DFT may not use (8 atoms): 10 s on 4 vCPUs (Intel Xeon).", "The learned potential PET-OMat, screening and relaxations of candidate slabs, 3 runs (at most 112 atoms): from 24 s (1 face) to 4.4 min (13 faces) on 16 vCPUs, summing to 5.3 min.", "r²SCAN relaxation in a fixed cell, 4 runs (cell with vacuum): from 20 s (24 atoms, 48 k-points, 4 steps) to 1.9 min (32 atoms, 32 k-points, 6 steps) on 16 vCPUs, summing to 4.2 min.", "r²SCAN single point, 5 runs: from 34 s (16 atoms, 720 k-points) to 81 s (32 atoms, 72 k-points, cell with vacuum) on 16 vCPUs, summing to 4.3 min.", "r²SCAN single point, 3 runs (8 atoms): from 44 s (1,440 k-points) to 3.8 min (1,566 k-points) on 4 vCPUs (Intel Xeon), summing to 5.8 min.", "Together these used 4.1 vCPU-hours.", "These runs were for 4 cuts of its faces together."]}}